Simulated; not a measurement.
{"formula": "Zr5AlPb3", "space_group": "P6_3/mcm", "property": "Bader charges", "method": {"name": "r²SCAN, with Bader's analysis of the density", "program": "our DFT code", "known_error": "In our tests on over 100 crystals, our DFT code's and VASP's mean charges of an element differed by 0.01 e in the median, and by about 0.3 e at most, in perchlorates, where our DFT code's match a calculation with all the electrons."}, "notes": ["Sites are numbered by element in the order of the structure's list, and are given only where an element's atoms differ by 0.05 e or more.", "A Bader charge is not an oxidation state: in a salt it's usually smaller, and in an alloy it also counts how the atoms share the space.", "Our own script averages the atoms' charges, and gives any maximum of the density on a bond between two like atoms of a non-metal or metalloid to those atoms.", "Electrons between the atoms, as in an electride, count as an atom's unless the density has a maximum there.", "The values leave out spin–orbit coupling."], "values": {"mean_charges_e": {"Zr": 1.05, "Al": -0.87, "Pb": -1.46}, "charges_of_unlike_sites_e": {"Zr1": 0.91, "Zr2": 1.14}, "mean_basin_volumes_Å3": {"Zr": 17.8, "Al": 20.6, "Pb": 30.3}}, "structure": {"cell": {"a": 8.824, "c": 5.945}, "sites": [["Zr", "4d", "1/3", "2/3", 0], ["Zr", "6g", 0.2664, 0, 0.25], ["Al", "2b", 0, 0, 0], ["Pb", "6g", 0.6137, 0, 0.25]], "relaxed_in": "r²SCAN", "starting_structure": "a calculated one from the Materials Project"}, "ground_state": {"method": "r²SCAN", "program": "our DFT code", "energy_above_hull_meV_per_atom": 0, "magnetic_order": "none"}, "run_times": {"this_property": ["Our DFT code, r²SCAN single point with Bader charges (18 atoms, 324 k-points): 18 s on 16 vCPUs (AMD EPYC)."]}}